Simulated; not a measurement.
{"material": "amorphous Ti₀.₈Al₀.₂O₁.₉ on InGaAs₂", "family": "amorphous insulators on silicon, germanium and other cubic channels", "design": {"channel": "InGaAs2", "host": "Ti", "guest": "Al", "share": 0.2, "nitrogen": 0}, "what": "one periodic stack of amorphous Ti₀.₈Al₀.₂O₁.₉ and InGaAs₂(001), with two interfaces", "formula": "Al10Ga24In24Ti40As40O107", "method": "A stack is periodic, with two abrupt interfaces on InGaAs₂(001), and has no native oxide, interlayer, hydrogen or fixed charge. Both of the channel's faces end in Ga and In. The insulator has just enough extra anions to take the electrons of the faces' cut bonds. The channel is an unstrained, ordered cell of eight atoms, and not a random alloy. The insulator was melted and quenched between the faces by the learned potential PET-MAD, with every mass set to 25 u, under restraints that keep the channel whole, its back bonds free of anions, the anions apart and the film unpolarised. Then r²SCAN relaxed it for up to about eight steps at one k-point, with the channel's inner planes held, and lined up the two sides by the potentials at their atoms. The insulator's edges are medians over 6 cells of the glass alone, which PET-MAD quenched and r²SCAN relaxed. They are from PBE0 with 1/ε∞ of exact exchange, in one snapshot of PET-MAD's zero-point and 300 K vibrations. The channel's edges are HSE06's at r²SCAN's lattice, with the valence edge raised as spin–orbit coupling raises r²SCAN's. The code is our DFT code, but for the channel's lattice and spin–orbit shift and the glass's ε∞, which are VASP's.", "check_against_measurements": {"summary": "This method failed its check, against internal photoemission from one group on 12 channels and photoemission from seven groups on silicon. Between channels, a change in the insulator's conduction edge over the channel's valence edge was 0.68 eV off (root mean square), where 0.5 was allowed and predicting no change gives 0.70. A change of insulator was 0.69 eV off for electrons, against 0.64, and 0.87 for holes, against 0.92. Without silica, both were about twice as far off as predicting no change. Against internal photoemission, the conduction edges of insulators other than silica lay 0.5 eV too low on silicon, on average, and 0.5 eV too high on germanium. Barriers for holes were 0.7 eV too high on average, and Al₂O₃'s and HfO₂'s on silicon 0.9 to 2.3 eV too high. Nine of the alloy channels weren't compared, SiGe among them. The channel's gap, which the barrier for electrons subtracts, is unchecked, as are the density, the permittivity and the bonds.", "properties": {}}, "caveats": ["The potential feels no long-range field, and it sets where the ions near the interface end up, and so the interface's dipole. Melting eight pairs again in r²SCAN moved their mean barriers by up to 0.7 eV, and the standard errors leave that out.", "A stack has a gap if r²SCAN gives it over 0.3 eV at its one k-point. The others are averaged in, and the mean is unsound if they are the majority.", "By our own rule, a cell is partly crystallised if its cations' strongest Bragg peak is over half a perfect crystal's. Glassy ones have 0.15 to 0.4 of it, and some lie between.", "The hybrid's gaps of these glasses can miss those of real films by about 2 eV either way. Silica's is 9.9 eV against a measured 8.9 (Afanas'ev and Stesmans, 2000)."], "this_stack": {"electron_barrier_ev": 1.572, "hole_barrier_ev": 2.629, "r2scan_gap_at_one_k_point_ev": 1.46}, "mean_of_all_stacks": {"electron_barrier_ev": 1.65, "hole_barrier_ev": 2.548, "percent_with_a_gap": 100.0}, "partly_crystallised": false, "strongest_bragg_peak_of_the_cations": 0.147, "mean_atom_of_the_channel_faces": {"bonds_to_insulator_anions": 2.188, "bonds_to_insulator_cations": 0.125, "bonds_along_the_face": 0.0, "share_with_under_four_bonds": 0.0}, "largest_force_left_ev_angstrom": 0.061, "quench_ps": 13.8, "structure_from_learned_potential": {"lattice_angstrom": [[11.782, 0.0, 0.0], [0.0, 11.782, 0.0], [0.0, 0.0, 31.954]], "sites_fractional": [["Ga", 0.0055, 0.0146, 0.4559], ["In", 0.2235, 0.2285, 0.4568], ["Ga", 0.9937, 0.5144, 0.4478], ["In", 0.2064, 0.7363, 0.4573], ["Ga", 0.4828, 0.0188, 0.4718], ["In", 0.7877, 0.2929, 0.4721], ["Ga", 0.5044, 0.5131, 0.462], ["In", 0.7123, 0.7191, 0.4627], ["As", 0.112, 0.374, 0.4105], ["As", 0.3814, 0.1232, 0.4154], ["As", 0.1016, 0.8771, 0.4101], ["As", 0.3743, 0.6298, 0.418], ["As", 0.6148, 0.3716, 0.4199], ["As", 0.8722, 0.137, 0.4168], ["As", 0.5973, 0.8767, 0.423], ["As", 0.8641, 0.632, 0.4093], ["Ga", 0.994, 0.2467, 0.3677], ["In", 0.2505, 0.9985, 0.3682], ["Ga", 0.9909, 0.7478, 0.366], ["In", 0.252, 0.4993, 0.3682], ["Ga", 0.5009, 0.2506, 0.3707], ["In", 0.7417, 0.9957, 0.3729], ["Ga", 0.4965, 0.754, 0.3712], ["In", 0.739, 0.4903, 0.3678], ["As", 0.1151, 0.125, 0.3226], ["As", 0.385, 0.375, 0.3226], ["As", 0.1151, 0.625, 0.3226], ["As", 0.385, 0.875, 0.3226], ["As", 0.6151, 0.125, 0.3226], ["As", 0.885, 0.375, 0.3226], ["As", 0.6151, 0.625, 0.3226], ["As", 0.885, 0.875, 0.3226], ["Ga", 0.0, 0.0, 0.2765], ["In", 0.25, 0.25, 0.2765], ["Ga", 0.0, 0.5, 0.2765], ["In", 0.25, 0.75, 0.2765], ["Ga", 0.5, 0.0, 0.2765], ["In", 0.75, 0.25, 0.2765], ["Ga", 0.5, 0.5, 0.2765], ["In", 0.75, 0.75, 0.2765], ["As", 0.1151, 0.375, 0.2304], ["As", 0.385, 0.125, 0.2304], ["As", 0.1151, 0.875, 0.2304], ["As", 0.385, 0.625, 0.2304], ["As", 0.6151, 0.375, 0.2304], ["As", 0.885, 0.125, 0.2304], ["As", 0.6151, 0.875, 0.2304], ["As", 0.885, 0.625, 0.2304], ["Ga", 0.0, 0.25, 0.1844], ["In", 0.25, 0.0, 0.1844], ["Ga", 0.0, 0.75, 0.1844], ["In", 0.25, 0.5, 0.1844], ["Ga", 0.5, 0.25, 0.1844], ["In", 0.75, 0.0, 0.1844], ["Ga", 0.5, 0.75, 0.1844], ["In", 0.75, 0.5, 0.1844], ["As", 0.1151, 0.125, 0.1383], ["As", 0.385, 0.375, 0.1383], ["As", 0.1151, 0.625, 0.1383], ["As", 0.385, 0.875, 0.1383], ["As", 0.6151, 0.125, 0.1383], ["As", 0.885, 0.375, 0.1383], ["As", 0.6151, 0.625, 0.1383], ["As", 0.885, 0.875, 0.1383], ["Ga", 0.0115, 0.9975, 0.0914], ["In", 0.2492, 0.2456, 0.0883], ["Ga", 0.0001, 0.4959, 0.0941], ["In", 0.2506, 0.7516, 0.0913], ["Ga", 0.5099, 0.9968, 0.092], ["In", 0.7491, 0.2478, 0.0903], ["Ga", 0.4976, 0.5024, 0.0926], ["In", 0.7562, 0.7468, 0.093], ["As", 0.106, 0.3797, 0.0449], ["As", 0.3943, 0.1112, 0.0449], ["As", 0.1349, 0.8851, 0.042], ["As", 0.3918, 0.632, 0.0448], ["As", 0.6014, 0.3721, 0.0463], ["As", 0.8993, 0.1278, 0.0472], ["As", 0.6429, 0.8859, 0.0463], ["As", 0.8905, 0.6193, 0.0482], ["Ga", 0.9701, 0.2728, 0.9975], ["In", 0.3044, 0.9745, 0.9881], ["Ga", 0.0247, 0.7373, 0.0074], ["In", 0.2493, 0.5066, 0.0024], ["Ga", 0.4635, 0.2634, 0.9983], ["In", 0.7745, 0.0164, 0.9954], ["Ga", 0.5295, 0.7577, 0.0047], ["In", 0.7346, 0.5111, 0.0065], ["O", 0.19, 0.4512, 0.9423], ["Ti", 0.9045, 0.8481, 0.5416], ["O", 0.8167, 0.8996, 0.5847], ["O", 0.5407, 0.4474, 0.5945], ["Ti", 0.4474, 0.8337, 0.9153], ["Al", 0.2075, 0.5914, 0.6747], ["O", 0.2285, 0.6025, 0.5519], ["O", 0.6192, 0.6258, 0.6495], ["O", 0.1884, 0.6351, 0.8132], ["O", 0.6644, 0.9378, 0.7105], ["O", 0.2653, 0.1252, 0.9561], ["Ti", 0.1047, 0.571, 0.9283], ["O", 0.1057, 0.7011, 0.6583], ["O", 0.2995, 0.8403, 0.6899], ["O", 0.6865, 0.394, 0.831], ["Ti", 0.9463, 0.7, 0.6738], ["O", 0.6252, 0.158, 0.7971], ["Al", 0.9632, 0.2733, 0.8402], ["Ti", 0.6181, 0.1923, 0.5427], ["Ti", 0.9299, 0.0615, 0.8133], ["O", 0.1989, 0.8344, 0.51], ["Al", 0.9995, 0.1048, 0.9201], ["O", 0.2951, 0.2888, 0.8981], ["O", 0.9709, 0.7154, 0.8056], ["Ti", 0.3371, 0.7727, 0.7398], ["O", 0.2341, 0.6356, 0.7266], ["Ti", 0.4561, 0.6057, 0.8353], ["O", 0.9078, 0.8442, 0.6812], ["O", 0.0057, 0.8104, 0.8824], ["O", 0.4481, 0.6648, 0.7018], ["Ti", 0.426, 0.3571, 0.8925], ["Ti", 0.4456, 0.3301, 0.612], ["O", 0.8574, 0.0681, 0.7548], ["O", 0.0963, 0.1958, 0.6458], ["O", 0.9199, 0.3559, 0.8816], ["O", 0.7999, 0.5508, 0.7923], ["Ti", 0.9139, 0.8785, 0.9225], ["Ti", 0.6556, 0.3397, 0.6959], ["O", 0.8093, 0.8446, 0.7567], ["O", 0.4547, 0.4676, 0.9354], ["O", 0.2724, 0.1657, 0.8025], ["O", 0.1367, 0.4367, 0.5103], ["O", 0.4318, 0.4933, 0.5144], ["O", 0.8389, 0.9666, 0.8401], ["Ti", 0.7425, 0.1809, 0.7583], ["O", 0.9589, 0.973, 0.51], ["O", 0.6643, 0.6982, 0.7416], ["O", 0.9583, 0.0778, 0.5895], ["O", 0.8734, 0.0366, 0.9394], ["Ti", 0.3989, 0.2139, 0.7006], ["O", 0.629, 0.9106, 0.8044], ["Ti", 0.2922, 0.4203, 0.531], ["O", 0.9253, 0.6442, 0.7244], ["O", 0.912, 0.4226, 0.4836], ["O", 0.9844, 0.4997, 0.5632], ["O", 0.1255, 0.9497, 0.6445], ["O", 0.6029, 0.4697, 0.7311], ["O", 0.964, 0.5221, 0.9514], ["Ti", 0.0068, 0.372, 0.5317], ["Ti", 0.7146, 0.8763, 0.8558], ["O", 0.0899, 0.2571, 0.5569], ["O", 0.4815, 0.8194, 0.762], ["Ti", 0.224, 0.9985, 0.8033], ["O", 0.9268, 0.808, 0.9709], ["Ti", 0.6754, 0.2476, 0.8434], ["Ti", 0.0742, 0.6088, 0.5386], ["O", 0.8409, 0.0487, 0.6649], ["Ti", 0.2065, 0.8271, 0.646], ["O", 0.4671, 0.6661, 0.5804], ["O", 0.458, 0.6914, 0.9308], ["O", 0.109, 0.1126, 0.4829], ["O", 0.246, 0.4133, 0.7749], ["O", 0.0556, 0.2738, 0.7987], ["O", 0.0731, 0.9733, 0.9267], ["O", 0.5206, 0.2704, 0.9431], ["O", 0.1656, 0.0416, 0.5671], ["O", 0.3831, 0.9768, 0.5135], ["O", 0.2321, 0.2379, 0.7214], ["Ti", 0.5414, 0.6116, 0.7443], ["Al", 0.3175, 0.6794, 0.5836], ["Ti", 0.6814, 0.269, 0.9488], ["O", 0.7651, 0.8494, 0.9087], ["Ti", 0.4842, 0.6945, 0.6465], ["O", 0.9903, 0.1367, 0.8655], ["O", 0.9144, 0.2279, 0.517], ["O", 0.4478, 0.2302, 0.7552], ["O", 0.7306, 0.4015, 0.6538], ["Al", 0.6931, 0.452, 0.7781], ["O", 0.1331, 0.6514, 0.9805], ["O", 0.6923, 0.4502, 0.9428], ["O", 0.4997, 0.2539, 0.8516], ["O", 0.8107, 0.5657, 0.8881], ["O", 0.4978, 0.2197, 0.5807], ["O", 0.0139, 0.7401, 0.5576], ["O", 0.8559, 0.6176, 0.6391], ["Ti", 0.4369, 0.1653, 0.806], ["Ti", 0.8553, 0.6984, 0.7728], ["O", 0.6741, 0.1828, 0.7079], ["O", 0.5869, 0.5959, 0.8764], ["O", 0.3123, 0.6478, 0.6381], ["O", 0.7462, 0.7375, 0.8317], ["O", 0.5541, 0.9003, 0.8772], ["O", 0.6418, 0.0279, 0.6285], ["O", 0.3226, 0.3935, 0.5849], ["O", 0.4409, 0.0755, 0.6858], ["Ti", 0.7291, 0.5428, 0.6247], ["O", 0.177, 0.704, 0.898], ["Ti", 0.5591, 0.9796, 0.6681], ["O", 0.3949, 0.4775, 0.8563], ["O", 0.319, 0.3275, 0.9905], ["O", 0.1646, 0.4522, 0.6694], ["Ti", 0.563, 0.5688, 0.933], ["O", 0.4128, 0.0116, 0.8128], ["O", 0.5905, 0.0993, 0.4988], ["O", 0.8429, 0.328, 0.9691], ["O", 0.6062, 0.6016, 0.4931], ["O", 0.6215, 0.6412, 0.9826], ["O", 0.4245, 0.7572, 0.8464], ["O", 0.7543, 0.3369, 0.7493], ["O", 0.28, 0.827, 0.5908], ["O", 0.0421, 0.5491, 0.8748], ["O", 0.2118, 0.9282, 0.8522], ["O", 0.3232, 0.2638, 0.6494], ["Al", 0.2515, 0.5555, 0.774], ["Ti", 0.8008, 0.0397, 0.6072], ["Ti", 0.8306, 0.9573, 0.709], ["Ti", 0.0211, 0.1301, 0.5363], ["O", 0.7108, 0.2148, 0.8969], ["O", 0.5854, 0.5645, 0.8016], ["Ti", 0.1606, 0.8647, 0.8993], ["O", 0.7035, 0.5754, 0.5696], ["O", 0.6682, 0.3193, 0.519], ["O", 0.4785, 0.8796, 0.9706], ["Ti", 0.2234, 0.2641, 0.9489], ["Al", 0.6491, 0.8444, 0.7552], ["O", 0.8321, 0.2096, 0.8167], ["Ti", 0.0772, 0.674, 0.8471], ["Ti", 0.5574, 0.5549, 0.5528], ["O", 0.0702, 0.0156, 0.7951], ["O", 0.2585, 0.8764, 0.7701], ["Ti", 0.2615, 0.9339, 0.5431], ["O", 0.8136, 0.7774, 0.5086], ["O", 0.0697, 0.6296, 0.4794], ["O", 0.7416, 0.1401, 0.5706], ["Ti", 0.8639, 0.4456, 0.9209], ["O", 0.3172, 0.2941, 0.5043], ["O", 0.0571, 0.2201, 0.9507], ["O", 0.6751, 0.1597, 0.9856], ["Al", 0.1912, 0.2798, 0.7769], ["Ti", 0.7245, 0.5881, 0.8449], ["O", 0.51, 0.3147, 0.6732], ["Al", 0.0903, 0.0723, 0.616], ["O", 0.2988, 0.8881, 0.9287], ["Ti", 0.1833, 0.2981, 0.6699], ["Al", 0.4864, 0.8799, 0.8197], ["O", 0.3947, 0.6157, 0.7784], ["O", 0.5064, 0.8419, 0.6475]]}, "structure_after_r2scan": {"lattice_angstrom": [[11.782, 0.0, 0.0], [0.0, 11.782, 0.0], [0.0, 0.0, 31.954]], "sites_fractional": [["Ga", 0.0099, 0.0122, 0.4562], ["In", 0.2272, 0.2272, 0.4567], ["Ga", 0.9973, 0.5124, 0.4486], ["In", 0.2097, 0.7333, 0.4574], ["Ga", 0.4875, 0.0157, 0.4714], ["In", 0.7939, 0.2897, 0.4727], ["Ga", 0.509, 0.5108, 0.4621], ["In", 0.7181, 0.7163, 0.4631], ["As", 0.1136, 0.3721, 0.4109], ["As", 0.3851, 0.1224, 0.4155], ["As", 0.1039, 0.8743, 0.4102], ["As", 0.378, 0.6288, 0.4187], ["As", 0.6173, 0.3675, 0.4209], ["As", 0.8764, 0.1353, 0.4173], ["As", 0.6007, 0.8736, 0.4233], ["As", 0.8677, 0.6304, 0.4098], ["Ga", 0.9949, 0.2466, 0.3677], ["In", 0.2512, 0.9989, 0.3685], ["Ga", 0.9918, 0.7476, 0.366], ["In", 0.2529, 0.4998, 0.3687], ["Ga", 0.5017, 0.2512, 0.3704], ["In", 0.7433, 0.9962, 0.3733], ["Ga", 0.4979, 0.7535, 0.3709], ["In", 0.7391, 0.4897, 0.3684], ["As", 0.1151, 0.125, 0.3226], ["As", 0.385, 0.375, 0.3226], ["As", 0.1151, 0.625, 0.3226], ["As", 0.385, 0.875, 0.3226], ["As", 0.6151, 0.125, 0.3226], ["As", 0.885, 0.375, 0.3226], ["As", 0.6151, 0.625, 0.3226], ["As", 0.885, 0.875, 0.3226], ["Ga", 0.0, 0.0, 0.2765], ["In", 0.25, 0.25, 0.2765], ["Ga", 0.0, 0.5, 0.2765], ["In", 0.25, 0.75, 0.2765], ["Ga", 0.5, 0.0, 0.2765], ["In", 0.75, 0.25, 0.2765], ["Ga", 0.5, 0.5, 0.2765], ["In", 0.75, 0.75, 0.2765], ["As", 0.1151, 0.375, 0.2304], ["As", 0.385, 0.125, 0.2304], ["As", 0.1151, 0.875, 0.2304], ["As", 0.385, 0.625, 0.2304], ["As", 0.6151, 0.375, 0.2304], ["As", 0.885, 0.125, 0.2304], ["As", 0.6151, 0.875, 0.2304], ["As", 0.885, 0.625, 0.2304], ["Ga", 0.0, 0.25, 0.1844], ["In", 0.25, 0.0, 0.1844], ["Ga", 0.0, 0.75, 0.1844], ["In", 0.25, 0.5, 0.1844], ["Ga", 0.5, 0.25, 0.1844], ["In", 0.75, 0.0, 0.1844], ["Ga", 0.5, 0.75, 0.1844], ["In", 0.75, 0.5, 0.1844], ["As", 0.1151, 0.125, 0.1383], ["As", 0.385, 0.375, 0.1383], ["As", 0.1151, 0.625, 0.1383], ["As", 0.385, 0.875, 0.1383], ["As", 0.6151, 0.125, 0.1383], ["As", 0.885, 0.375, 0.1383], ["As", 0.6151, 0.625, 0.1383], ["As", 0.885, 0.875, 0.1383], ["Ga", 0.0077, 0.9978, 0.0926], ["In", 0.2537, 0.2414, 0.0884], ["Ga", 0.0022, 0.4944, 0.094], ["In", 0.2548, 0.7488, 0.0909], ["Ga", 0.5073, 0.9976, 0.0914], ["In", 0.7494, 0.2469, 0.0904], ["Ga", 0.4993, 0.5014, 0.0916], ["In", 0.7594, 0.7432, 0.0934], ["As", 0.1112, 0.3774, 0.0458], ["As", 0.3875, 0.103, 0.0417], ["As", 0.1242, 0.8794, 0.0443], ["As", 0.3986, 0.6342, 0.0432], ["As", 0.6004, 0.3659, 0.0456], ["As", 0.9013, 0.1283, 0.0473], ["As", 0.6486, 0.888, 0.048], ["As", 0.8884, 0.6122, 0.0474], ["Ga", 0.976, 0.273, 0.9981], ["In", 0.2553, 0.984, 0.9868], ["Ga", 0.0246, 0.7266, 0.008], ["In", 0.2551, 0.5044, 0.0032], ["Ga", 0.4642, 0.2566, 0.9968], ["In", 0.7787, 0.0131, 0.9952], ["Ga", 0.5481, 0.7545, 0.0048], ["In", 0.7382, 0.4985, 0.0047], ["O", 0.1929, 0.4507, 0.9421], ["Ti", 0.9129, 0.8439, 0.5416], ["O", 0.8239, 0.8932, 0.585], ["O", 0.5473, 0.4425, 0.5951], ["Ti", 0.4644, 0.8351, 0.9162], ["Al", 0.2185, 0.5852, 0.6746], ["O", 0.2365, 0.5972, 0.5516], ["O", 0.6292, 0.6153, 0.6499], ["O", 0.2062, 0.6353, 0.8137], ["O", 0.6779, 0.9297, 0.7086], ["O", 0.2727, 0.1318, 0.9529], ["Ti", 0.1094, 0.5716, 0.929], ["O", 0.1165, 0.6939, 0.6577], ["O", 0.3089, 0.8324, 0.6892], ["O", 0.6987, 0.3885, 0.8297], ["Ti", 0.9566, 0.6914, 0.6727], ["O", 0.6384, 0.1525, 0.7961], ["Al", 0.9739, 0.2637, 0.8418], ["Ti", 0.6259, 0.1867, 0.5423], ["Ti", 0.9453, 0.0544, 0.8131], ["O", 0.2042, 0.8316, 0.5104], ["Al", 0.0142, 0.0984, 0.9221], ["O", 0.3008, 0.292, 0.8962], ["O", 0.986, 0.7136, 0.8051], ["Ti", 0.3488, 0.7657, 0.739], ["O", 0.2434, 0.6298, 0.7266], ["Ti", 0.47, 0.5996, 0.8334], ["O", 0.9173, 0.8353, 0.679], ["O", 0.0265, 0.8244, 0.88], ["O", 0.4572, 0.6567, 0.7008], ["Ti", 0.4351, 0.3535, 0.8912], ["Ti", 0.4535, 0.3241, 0.6117], ["O", 0.8723, 0.0609, 0.7547], ["O", 0.1056, 0.1889, 0.6466], ["O", 0.9351, 0.3524, 0.882], ["O", 0.8137, 0.5444, 0.791], ["Ti", 0.9231, 0.8729, 0.9206], ["Ti", 0.6676, 0.3304, 0.6953], ["O", 0.8215, 0.8352, 0.7548], ["O", 0.4593, 0.4634, 0.9341], ["O", 0.2849, 0.1599, 0.8024], ["O", 0.1438, 0.4298, 0.5097], ["O", 0.439, 0.4873, 0.515], ["O", 0.8497, 0.9613, 0.8385], ["Ti", 0.7574, 0.1742, 0.7582], ["O", 0.9647, 0.9694, 0.5104], ["O", 0.6743, 0.6888, 0.7394], ["O", 0.9671, 0.0726, 0.5899], ["O", 0.8888, 0.026, 0.9402], ["Ti", 0.4116, 0.2075, 0.7004], ["O", 0.6428, 0.9027, 0.8013], ["Ti", 0.2986, 0.4146, 0.5312], ["O", 0.94, 0.6375, 0.7237], ["O", 0.9173, 0.4202, 0.4847], ["O", 0.9941, 0.4961, 0.5637], ["O", 0.133, 0.9439, 0.6452], ["O", 0.6154, 0.4585, 0.7303], ["O", 0.9689, 0.521, 0.9505], ["Ti", 0.0147, 0.3681, 0.5317], ["Ti", 0.7247, 0.8698, 0.8532], ["O", 0.0977, 0.253, 0.5575], ["O", 0.4932, 0.8154, 0.7588], ["Ti", 0.2413, 0.9911, 0.8041], ["O", 0.9408, 0.7935, 0.9663], ["Ti", 0.6863, 0.2423, 0.8426], ["Ti", 0.0811, 0.6069, 0.5394], ["O", 0.8515, 0.0422, 0.6647], ["Ti", 0.2142, 0.8217, 0.6455], ["O", 0.476, 0.6607, 0.5799], ["O", 0.4613, 0.6863, 0.9263], ["O", 0.1154, 0.1086, 0.4831], ["O", 0.2466, 0.4088, 0.7762], ["O", 0.0647, 0.257, 0.7995], ["O", 0.1001, 0.9746, 0.9326], ["O", 0.5247, 0.2649, 0.9417], ["O", 0.1745, 0.0371, 0.5678], ["O", 0.3916, 0.971, 0.5141], ["O", 0.243, 0.2319, 0.722], ["Ti", 0.5527, 0.6007, 0.7423], ["Al", 0.3263, 0.673, 0.5834], ["Ti", 0.6839, 0.2668, 0.9479], ["O", 0.7782, 0.839, 0.9058], ["Ti", 0.4947, 0.6856, 0.6456], ["O", 0.0016, 0.1282, 0.8675], ["O", 0.9233, 0.2251, 0.517], ["O", 0.4593, 0.2283, 0.7548], ["O", 0.742, 0.3914, 0.6528], ["Al", 0.7079, 0.4449, 0.7768], ["O", 0.1392, 0.647, 0.9818], ["O", 0.697, 0.4438, 0.9405], ["O", 0.511, 0.2466, 0.8508], ["O", 0.8212, 0.5593, 0.887], ["O", 0.5066, 0.2134, 0.5808], ["O", 0.0223, 0.7377, 0.5594], ["O", 0.8652, 0.608, 0.6385], ["Ti", 0.4483, 0.1608, 0.8053], ["Ti", 0.8703, 0.6916, 0.7724], ["O", 0.6868, 0.1751, 0.7079], ["O", 0.5988, 0.5894, 0.8747], ["O", 0.3232, 0.6378, 0.6375], ["O", 0.7592, 0.7306, 0.8294], ["O", 0.567, 0.8939, 0.8734], ["O", 0.6504, 0.0233, 0.6286], ["O", 0.3288, 0.386, 0.5851], ["O", 0.4535, 0.0682, 0.6868], ["Ti", 0.7384, 0.5334, 0.6241], ["O", 0.1886, 0.7057, 0.8998], ["Ti", 0.5694, 0.9706, 0.6676], ["O", 0.4077, 0.4701, 0.8537], ["O", 0.3243, 0.329, 0.9888], ["O", 0.1762, 0.4453, 0.6699], ["Ti", 0.5645, 0.5681, 0.9314], ["O", 0.4266, 0.0061, 0.8104], ["O", 0.5959, 0.0976, 0.4978], ["O", 0.8478, 0.3293, 0.9702], ["O", 0.6111, 0.599, 0.4934], ["O", 0.6275, 0.6327, 0.9813], ["O", 0.4395, 0.7497, 0.8409], ["O", 0.7698, 0.3297, 0.7485], ["O", 0.2879, 0.8202, 0.5909], ["O", 0.0523, 0.5562, 0.8741], ["O", 0.2391, 0.9253, 0.8545], ["O", 0.3331, 0.256, 0.6498], ["Al", 0.2617, 0.5504, 0.7742], ["Ti", 0.8103, 0.0335, 0.6065], ["Ti", 0.8441, 0.9495, 0.7082], ["Ti", 0.0296, 0.1268, 0.5365], ["O", 0.7216, 0.2141, 0.8964], ["O", 0.5988, 0.5581, 0.7996], ["Ti", 0.1802, 0.8641, 0.9012], ["O", 0.7122, 0.5665, 0.5693], ["O", 0.6762, 0.3154, 0.5205], ["O", 0.5329, 0.8662, 0.9634], ["Ti", 0.2281, 0.2708, 0.9471], ["Al", 0.661, 0.8347, 0.7526], ["O", 0.8435, 0.2026, 0.8177], ["Ti", 0.0942, 0.6787, 0.8468], ["Ti", 0.5653, 0.5485, 0.5525], ["O", 0.0857, 0.0047, 0.7974], ["O", 0.2714, 0.8699, 0.7706], ["Ti", 0.2694, 0.9289, 0.5434], ["O", 0.8237, 0.7711, 0.5087], ["O", 0.0745, 0.6261, 0.4805], ["O", 0.7504, 0.1307, 0.569], ["Ti", 0.8705, 0.4397, 0.9206], ["O", 0.3245, 0.2887, 0.5045], ["O", 0.063, 0.2181, 0.9519], ["O", 0.6817, 0.1553, 0.984], ["Al", 0.1999, 0.2722, 0.7772], ["Ti", 0.7356, 0.5816, 0.8437], ["O", 0.5212, 0.3069, 0.6725], ["Al", 0.0994, 0.0664, 0.6162], ["O", 0.3153, 0.8847, 0.9348], ["Ti", 0.1935, 0.2911, 0.6707], ["Al", 0.5002, 0.8744, 0.817], ["O", 0.4071, 0.6057, 0.7761], ["O", 0.5179, 0.8334, 0.6466]]}, "definitions": "The barrier for holes is the channel's valence edge less the insulator's, and that for electrons is the insulator's conduction edge less the channel's. By our own rule, the glass's valence edge passes over one filled level for every 20 anions, which in oxides usually puts it 0.2 to 0.7 eV under the highest, and with nitrogen can put it further. Its conduction edge passes over up to as many empty levels that are spread over fewer than ten atoms.", "run_times": ["r²SCAN and HSE06 on the channel's crystal in our DFT code (8 atoms): 279 s on 16 vCPUs (AMD EPYC).", "melt, quench and vibrations of the glass with PET-MAD, 6 runs (116 atoms): 2,775 to 2,867 s each on 4 vCPUs (AMD EPYC).", "r²SCAN relaxation of the glass in our DFT code, 6 runs (116 atoms): 217 to 786 s each on 16 vCPUs (AMD EPYC, Intel Xeon).", "levels of the glass in our DFT code, once with HSE06 and twice with dielectric-dependent PBE0, 6 runs (116 atoms): 371 to 501 s each on 16 vCPUs (AMD EPYC, Intel Xeon).", "melt and quench of the insulator on the channel with PET-MAD, 10 runs (245 atoms): 866 to 1,718 s each on 16 vCPUs (AMD EPYC, Intel Xeon).", "r²SCAN relaxation of the stack in our DFT code, 10 runs (245 atoms): 226 to 738 s each on 16 vCPUs (AMD EPYC, Intel Xeon)."]}